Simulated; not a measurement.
{"formula": "RbBeP", "space_group": "C2/m", "property": "effective masses", "method": {"name": "r²SCAN+rVV10 without spin–orbit coupling or phonons, as the bare bands' conductivity masses, averaged over each edge's carriers at 300 K", "program": "The DFT code and BoltzTraP2 26.3.1", "known_error": "In our tests against HSE06 with spin–orbit coupling, r²SCAN's mean masses were 8% off for the electrons of 12 semiconductors and 13% off for the holes of nine, which were mostly too light."}, "notes": ["A carrier's mass is the harmonic mean over directions.", "The distance to the next band is the least at one k-point, among the states within 0.1 eV of the edge.", "Values are capped at 50 mₑ. A heavier mass is only rough, and the interpolation's noise can make it far too light.", "Coordinates of k are in the reciprocal axes of the conventional cell.", "The remaining notes are on the crystal's structure and ground state.", "The gap in r²SCAN+rVV10 is typically 20 to 30% too narrow, by our tests."], "caution": "Some of these results are doubtful; see the notes after them.", "values": {"electron_mass_mₑ": 0.84, "electron_masses_by_direction_mₑ": {"along b": 0.44, "at 10° from [101]": 0.91, "at 22° from c": 5.1}, "electron_density_of_states_mass_mₑ": 3.8, "effective_density_of_conduction_states_at_300_K_per_cm3": 1.8e+20, "conduction_bottom_at": "near k = (0.36, 0.49, 0.1)", "distance_to_the_next_conduction_band_eV": 0.15, "hole_mass_mₑ": 0.54, "hole_masses_by_direction_mₑ": {"along b": 0.18, "along c": 28, "normal to the bc plane": "over 50"}, "hole_density_of_states_mass_mₑ": 4.8, "effective_density_of_valence_states_at_300_K_per_cm3": 2.6e+20, "valence_top_at": "zone-boundary point k = (1, 0, 0)", "distance_to_the_next_valence_band_eV": 0.18}, "structure": {"cell": {"a": 13.14, "b": 3.727, "c": 6.168, "beta": 105.83}, "sites": [["Rb", "4i", 0.0887, 0, 0.3107], ["Be", "4i", 0.2152, 0, 0.9174], ["P", "4i", 0.3567, 0, 0.1931]], "relaxed_in": "r²SCAN+rVV10", "starting_structure": "a calculated one from the Alexandria database"}, "ground_state": {"method": "r²SCAN+rVV10", "program": "dft", "energy_above_hull_meV_per_atom": 0, "magnetic_order": "none"}, "notes_on_the_results": {"notes": ["Holes, whose edge lies at the zone-boundary point k = (1, 0, 0): 0.18 mₑ along b, 27.7 along c and 100 normal to the bc plane, with a harmonic mean of 0.54. Their density-of-states mass, with all bands and valleys, is 4.78 mₑ. At the edge's own wavevector, the next band lies 0.94 eV lower. Among the states within 0.1 eV of the edge, that vertical distance falls to about 0.18 eV.", "HSE06 puts the conduction bottom near k = (0.36, 0.45, 0.2), so the electrons' masses may differ from these."]}, "run_times": {"this_property": ["r²SCAN+rVV10 single point with band energies, 2 runs (6 atoms, 72 k-points): 6 s (bands at 2 k-points) and 13 s (bands at 109 k-points) on 4 vCPUs (Intel Xeon).", "r²SCAN+rVV10 single point with band energies, 4 runs (6 atoms, 72 k-points): from 7 s (bands at 284 k-points) to 13 s (bands at 320 k-points) on 16 vCPUs (Intel Xeon), summing to 35 s.", "BoltzTraP2, band interpolation and Boltzmann transport (6 atoms, 4 bands, 615 irreducible k-points): 8 s on 4 vCPUs (AMD EPYC).", "Together these used 11 vCPU-minutes."]}}